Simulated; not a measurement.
{"formula": "ScTi2V", "space_group": "P4/mmm", "property": "magnetocrystalline anisotropy and orbital moments", "method": {"name": "r²SCAN with spin–orbit coupling, in the projected form, by second variation, summed by tetrahedra", "program": "dft", "known_error": "On 20 ferromagnetic metals in our tests, given their measured structures and orders, it had the measured easy direction for 16 and the anisotropy constant within a factor of two for 10, but another order can reverse its sign. r²SCAN has no unique form for spins that can tilt. On 60 random magnets with small cells, in the DFT code but with smearing, older PAW data and coarser k-meshes, the spin–orbit part in its multicollinear form, which we trust less, differed from the projected form's by a median of 21%, and had the other sign for 6. In the projected form, second variation came within 10% of self-consistent runs for 56 of the 58 of those that had both."}, "notes": ["The anisotropy is for 0 K, and includes the dipolar energy. We haven't tested the orbital moments against measurements.", "The remaining notes are on the crystal's structure and ground state.", "r²SCAN can give a metal moments that are too large, or that the real one lacks, and can choose the wrong order."], "caution": "Some of these results are doubtful; see the notes after them.", "values": {"anisotropy_constant_MJ_per_m3": -0.063, "anisotropy_energy_meV_per_magnetic_atom": -0.029, "easy_plane_at_right_angles_to": "c", "direction_is_clear_of_the_k_point_error": true, "orbital_moments_μB": {"spins along c": {"Sc": -0.004, "Ti": -0.005, "V": -0.017}, "spins along a": {"Sc": -0.004, "Ti": -0.007, "V": -0.02}}}, "structure": {"cell": {"a": 3.292, "c": 6.88}, "sites": [["Sc", "1a", 0, 0, 0], ["Ti", "2h", 0.5, 0.5, 0.2994], ["V", "1b", 0, 0, 0.5]], "relaxed_in": "r²SCAN", "starting_structure": "a calculated one from the Alexandria database"}, "ground_state": {"method": "r²SCAN", "program": "dft", "energy_above_hull_meV_per_atom": 87, "magnetic_order": "ferrimagnetic", "kind_of_order_is_decided_in_this_method": false}, "notes_on_the_results": {"notes": ["Spin–orbit coupling is added to the collinear state by second variation. In r²SCAN the spin moments within atomic spheres are Sc 0.49, Ti 0.48, V −1.74 μB. The magnetic atoms are taken to be those of V.", "The spins lie in the plane at right angles to c. Along c they cost 0.0292 meV per magnetic atom more, so K = −0.063 MJ/m³, to within about 0.001 from the k-points and how they are summed.", "In meV per magnetic atom, the energy along a less that along c is made of +0.0000 from spin–orbit coupling in second variation with smearing, −0.0001 from removing the smearing and −0.0291 from the dipolar fields between the atoms (without a sample's shape). Half the change in each element's spin–orbit energy is Sc −0.0006, Ti −0.0120, V +0.0128. That splits what two elements cause together equally between them, and would add up to the first part if second order were exact. The shares leave out what removing the smearing adds, so they are at best a rough guide to which element causes the anisotropy.", "Orbital moments are means over a site's atoms, projected on orthogonalised (Löwdin) atomic orbitals, in second variation, and positive where parallel to the atom's spin.", "The elements' parts nearly cancel, so second variation may be far off a self-consistent result.", "The dipolar part is summed over the spin density of the run without spin–orbit coupling. It leaves out each atom's field on itself, taking an atom to be all the points that lie nearest to it. With touching spheres as the atoms, it would be −0.0271 meV per magnetic atom, in place of −0.0291.", "In its projected form, r²SCAN sees the spin density only along the direction that is being tested, so a tilt of the spins away from that direction has no exchange field.", "By the DFT code's own check, second variation's spin–orbit part may be off even in sign, through terms of higher order in the coupling or too coarse a k-mesh.", "The finest k-mesh has 3,888 points. The directions' energies are summed on it by tetrahedra, which have no smearing but converge more slowly with the k-mesh. The density, the spin and orbital moments and the elements' shares have a Gaussian smearing of 0.1 eV. The PAW data and the cutoff, of 429 eV, are the defaults of the DFT code.", "The remaining notes are on the crystal's structure and ground state.", "The magnetic order is undecided, since the lowest states are too close to rank with confidence."]}, "run_times": {"this_property": ["r²SCAN single point (4 atoms, 486 k-points, spin-polarised): 9 s on 4 vCPUs (Intel Xeon).", "NumPy and SciPy, dipolar sum over the spin density: 1 s on 4 vCPUs (Intel Xeon).", "r²SCAN single point with force-theorem magnetic anisotropy, continued from the converged state (4 atoms, 486 k-points, 3,888-point k-mesh for the non-self-consistent bands, spin-polarised): 45 s on 4 vCPUs (Intel Xeon).", "Together these used 3.7 vCPU-minutes."]}}